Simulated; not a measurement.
{"formula": "NaSr2IO6", "space_group": "P2_1/c", "property": "lattice thermal conductivity", "of": {"temperature_K": 300}, "method": {"name": "the phonons' Boltzmann equation with three-phonon, four-phonon and isotope scattering, and wave-like tunnelling between branches, on forces from r²SCAN", "program": "The DFT code, phono3py 4.13 and FourPhonon 1.3, with our own scripts for the force constants", "known_error": "In our test of r²SCAN near 300 K on 44 crystals that are bonded in three dimensions, it lay typically 13% above single crystals' measured values and 50% above polycrystals', and one in ten was off by a factor of 2."}, "notes": ["The crystal is taken as perfectly ordered, and any mixing of its elements on one kind of site, as in a solid solution, would usually lower the conductivity, and greatly if their masses differ widely.", "The conductivity is a mean over directions, for the perfect lattice as it is at 0 K, whether or not that survives to this temperature.", "The force constants were fitted to the forces in 70 randomly displaced supercells, with Born charges found by perturbation theory with r²SCAN.", "The strongest bonds set the cubic forces' share, which says little of a loosely held atom.", "The carriers' medians are weighted by the heat that each mode carries, and that of the free path needn't be the product of the other two. These medians follow whichever modes still carry the heat, so more scattering can raise them.", "Branches are counted from the lowest at each wavevector.", "The phonons' mesh has 405 wavevectors, and a listed mode's share of the heat is that of all its equivalent wavevectors together. The modes nearest Γ also stand for the longer waves that the mesh misses, so their shares, and those of the lowest frequencies, depend on the mesh.", "Tunnelling between branches is in the conductivity, and is left out of the shares of the heat and of the medians.", "Wavevectors q are in the reciprocal axes of the conventional cell.", "The values leave out spin–orbit coupling.", "The remaining notes are on the crystal's structure and ground state.", "The gap in r²SCAN is typically 20 to 30% too narrow, by our tests."], "values": {"conductivity_W_per_m_K": 2.0, "conductivity_by_axis_W_per_m_K": {"a": 2.0, "b": 1.7, "c": 2.2}, "principal_conductivities_W_per_m_K": [1.7, 2.0, 2.2], "isotopically_pure_conductivity_W_per_m_K": 2.0, "conductivity_in_100_nm_grains_W_per_m_K": 1.5, "conductivity_by_axis_within_one_100_nm_grain_W_per_m_K": {"a": 1.6, "b": 1.3, "c": 1.8}, "frequency_below_which_heat_is_carried_in_100_nm_grains_cm-1": {"50%": 55, "90%": 161}, "percent_of_heat_by_the_lowest_three_branches_in_100_nm_grains": 75, "lattice_thermal_diffusivity_mm2_per_s": 0.82, "isochoric_heat_capacity_MJ_per_m3_K": 2.39, "heat_carriers": {"median_free_path_nm": 24, "median_speed_km_per_s": 2.8, "median_lifetime_ps": 8.6, "percent_of_heat_capacity_that_carries_half_the_heat": 0.52}, "frequency_below_which_heat_is_carried_cm-1": {"50%": 49, "90%": 128}, "percent_of_heat_by_frequency_cm-1": {"0 to 50": 51, "50 to 100": 36, "100 to 150": 4, "150 to 200": 2, "200 to 250": 1, "250 to 300": 1, "300 to 350": 0, "over 350": 5}, "percent_of_heat_by_branch": {"1": 22, "2": 30, "3": 29, "4": 2, "5": 2, "6": 1, "7 to 60": 14}, "modes_that_carry_the_most_heat": [{"branch": 3, "at": "q = (1/9, 0, −1/5)", "equivalent_wavevectors": 2, "frequency_cm-1": 40, "speed_km_per_s": 5.2, "lifetime_ps": 16, "percent_of_heat": 3.5}, {"branch": 3, "at": "q = (1/9, 1/9, −1/5)", "equivalent_wavevectors": 4, "frequency_cm-1": 49, "speed_km_per_s": 4.6, "lifetime_ps": 12, "percent_of_heat": 3.3}, {"branch": 2, "at": "q = (0, 1/9, 0)", "equivalent_wavevectors": 2, "frequency_cm-1": 21, "speed_km_per_s": 3.2, "lifetime_ps": 44, "percent_of_heat": 3.1}, {"branch": 3, "at": "q = (0, 0, 1/5)", "equivalent_wavevectors": 2, "frequency_cm-1": 45, "speed_km_per_s": 5.2, "lifetime_ps": 13, "percent_of_heat": 2.9}, {"branch": 3, "at": "q = (1/9, 1/9, 0)", "equivalent_wavevectors": 4, "frequency_cm-1": 52, "speed_km_per_s": 4.7, "lifetime_ps": 9.4, "percent_of_heat": 2.8}, {"branch": 3, "at": "q = (0, 1/9, 1/5)", "equivalent_wavevectors": 4, "frequency_cm-1": 54, "speed_km_per_s": 4.6, "lifetime_ps": 9.0, "percent_of_heat": 2.6}, {"branch": 3, "at": "q = (1/9, 0, 0)", "equivalent_wavevectors": 2, "frequency_cm-1": 41, "speed_km_per_s": 5.0, "lifetime_ps": 12, "percent_of_heat": 2.5}, {"branch": 3, "at": "q = (0, 1/9, 0)", "equivalent_wavevectors": 2, "frequency_cm-1": 29, "speed_km_per_s": 4.3, "lifetime_ps": 17, "percent_of_heat": 2.1}], "heat_capacity_weighted_anharmonic_linewidth_percent_of_frequency": 2.8, "cubic_forces_at_classical_thermal_displacements_percent_of_harmonic": 14, "four_phonon_percent_of_heat_carrying_phonons_scattering": 12, "tunnelling_percent_of_conductivity": 12}, "structure": {"cell": {"a": 5.753, "b": 5.814, "c": 9.958, "beta": 125.25}, "sites": [["Na", "2a", 0, 0, 0], ["Sr", "4e", 0.2567, 0.0376, 0.7492], ["I", "2d", 0.5, 0, 0.5], ["O", "4e", 0.203, 0.0211, 0.2752], ["O", "4e", 0.274, 0.6891, 0.0348], ["O", "4e", 0.3568, 0.2386, 0.0413]], "relaxed_in": "r²SCAN", "starting_structure": "a calculated one from the Materials Project"}, "ground_state": {"method": "r²SCAN", "program": "dft", "energy_above_hull_meV_per_atom": 0, "magnetic_order": "none"}, "notes_on_the_results": {"notes": ["The direction of the lowest principal value lies along b.", "The conductivity would be 14% higher without four-phonon scattering, and 1% lower in the relaxation-time approximation.", "Our own correction for the longest sound waves, which phono3py's mesh samples poorly, gives 15% of the conductivity.", "The grains' walls are taken to scatter every phonon. The conductivity in grains includes 0.23 W/(m K) of tunnelling, which was calculated again with the walls' scattering added to the modes' widths. The values by axis within one grain include tunnelling.", "Tunnelling isn't calculated again for the mean values without four-phonon scattering and with one isotope of each element, but is held at 0.23 W/(m K).", "By the fitted force constants, the lowest optical mode at Γ is 84 cm⁻¹, with 63% of its kinetic energy on Sr, 22% on I and 14% on O; and the lowest mode of the waves that double the cell, at q = (0, 0, 1/2), is 58 cm⁻¹, with 50% of its kinetic energy on Sr, 25% on I and 22% on O. A mode can be low because its atoms are heavy, so these shares needn't show which atom is held most loosely.", "A separate calculation of its harmonic spectrum, by frozen waves, found no imaginary mode at its own wavevectors.", "The remaining notes are on the crystal's structure and ground state.", "An estimate puts this formula's other structure higher. It rests on a stored DFT result in the DFT code's r²SCAN+rVV10, shifted by a fit to the scale of the DFT code's r²SCAN. Only the shift depends on a structure that a learned potential relaxed."]}, "run_times": {"this_property": ["Drawing of randomly displaced supercells: 2 s on 4 vCPUs (AMD EPYC).", "r²SCAN single point, 74 runs: from 8 s (60 atoms, 6 k-points) to 23 s (100 atoms, 6 k-points) on 16 vCPUs (AMD EPYC), summing to 17 min.", "r²SCAN DFPT permittivity and Born charges with their ground state (20 atoms, 36 k-points, further k-points of its own for the field's response): 16 s on 16 vCPUs (AMD EPYC).", "phono3py and FourPhonon, phonon Boltzmann transport with three-phonon scattering and randomly sampled four-phonon processes, after a fit of force constants to given forces (20 atoms, 405 three-phonon q-points): 5.7 min on 16 vCPUs (Intel Xeon).", "Together these used 6.1 vCPU-hours."]}}